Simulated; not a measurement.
{"formula": "TlGaF4", "space_group": "C2/c", "property": "spin–orbit splittings at the band edges", "method": {"name": "r²SCAN with spin–orbit coupling", "program": "dft", "known_error": "In our tests on 11 semiconductors with no atom heavier than tellurium, r²SCAN's split-off energies were typically 5% under the measured ones (in Carrier and Wei, arXiv:cond-mat/0403409), while its gaps are usually too narrow, and its spin splittings have had only one test against measurement (Sakano et al., arXiv:1205.3005)."}, "notes": ["The bands, and so the gap, were made self-consistent with spin–orbit coupling, with no atom moved.", "The crystal has an inversion, which with time reversal keeps every level twofold, so no band's spins are split.", "Coordinates of k are in the reciprocal axes of the conventional cell.", "The remaining notes are on the crystal's structure and ground state.", "Without spin–orbit coupling, the gap in r²SCAN of a halide of Tl or Pb is typically about 10% too narrow.", "With spin–orbit coupling a gap in r²SCAN is usually too narrow, so it needn't be nearer the real one than the gap without."], "structure": {"cell": {"a": 13.716, "b": 5.214, "c": 5.244, "beta": 112.25}, "sites": [["Tl", "4e", 0, 0.2353, 0.25], ["Ga", "4c", 0.25, 0.25, 0], ["F", "8f", 0.1094, 0.3322, 0.8428], ["F", "8f", 0.22, 0.0548, 0.2732]], "relaxed_in": "r²SCAN", "starting_structure": "a calculated one, made by putting other elements into a structure from the Materials Project or the Crystallography Open Database and relaxing it with the learned potential PET-OMat"}, "values": {"r²SCAN_gap_without_the_coupling_eV": 4.71, "r²SCAN_gap_with_the_coupling_eV": 4.59, "valence_top_at": "near k = (0.09, 0.41, −0.29)", "conduction_bottom_at": "zone-boundary point k = (1, 0, 0)", "valence_spin_splitting_meV": 0, "valence_spin_splitting_coefficient_α_eV_Å": 0, "conduction_spin_splitting_meV": 0, "conduction_spin_splitting_coefficient_α_eV_Å": 0}, "ground_state": {"method": "r²SCAN", "program": "dft", "energy_above_hull_meV_per_atom": 0, "magnetic_order": "none"}, "notes_on_the_results": {"notes": ["Without the coupling, neither edge is a threefold level that lies clear of the other bands, so no split-off energy is given."]}, "run_times": {"this_property": ["r²SCAN+SOC single point with band energies (12 atoms, 60 k-points, with a search for the band edges over many further k-points): 11 s on 16 vCPUs (AMD EPYC)."]}}